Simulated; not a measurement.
{"formula": "Ag2IF·H2O", "space_group": "P2_1", "property": "spin–orbit splittings at the band edges", "method": {"name": "r²SCAN with spin–orbit coupling", "program": "dft", "known_error": "In our tests on 11 semiconductors with no atom heavier than tellurium, r²SCAN's split-off energies were typically 5% under the measured ones (in Carrier and Wei, arXiv:cond-mat/0403409), while its gaps are usually too narrow, and its spin splittings have had only one test against measurement (Sakano et al., arXiv:1205.3005)."}, "notes": ["The bands, and so the gap, were made self-consistent with spin–orbit coupling, with no atom moved.", "Coordinates of k are in the reciprocal axes of the conventional cell.", "The remaining notes are on the crystal's structure and ground state.", "r²SCAN+rVV10 puts Cu's and Ag's filled d levels too high, so such a compound's gap is typically 1 to 2 eV too narrow, and can close."], "caution": "The crystal's structure or ground state is in some doubt; see the notes after the results.", "values": {"r²SCAN_gap_without_the_coupling_eV": 1.53, "r²SCAN_gap_with_the_coupling_eV": 1.45, "valence_top_at": "near k = (0.01, 0, 0.11)", "conduction_bottom_at": "Γ", "valence_spin_splitting_meV": 47, "valence_spin_splitting_coefficient_α_eV_Å": 0.28, "conduction_spin_splitting_meV": 0, "conduction_spin_splitting_coefficient_α_eV_Å": 0.07}, "structure": {"cell": {"a": 4.644, "b": 7.849, "c": 6.063, "beta": 97.61}, "sites": [["Ag", "2a", 0.0061, 0, 0.2868], ["Ag", "2a", 0.1017, 0.6342, 0.3007], ["O", "2a", 0.2345, 0.9861, 0.9726], ["H", "2a", 0.2818, 0.8639, 0.9545], ["H", "2a", 0.4196, 1.0525, 0.9953], ["I", "2a", 0.3369, 0.2991, 0.4769], ["F", "2a", 0.3086, 0.6642, -0.0289]], "relaxed_in": "r²SCAN+rVV10", "starting_structure": "a calculated one from the Materials Project"}, "ground_state": {"method": "r²SCAN+rVV10", "program": "dft", "energy_above_hull_meV_per_atom": 0, "magnetic_order": "none"}, "notes_on_the_results": {"notes": ["Without the coupling, neither edge is a threefold level that lies clear of the other bands, so no split-off energy is given.", "Spins at the valence edge: the band's two branches lie 47 meV apart. The edge lies 0.118 Å⁻¹ from Γ, where time reversal makes them meet, and 14 meV higher than the band there. Near Γ they part by 2αk, with a linear coefficient α of 0.28 eV Å along [3 0 2] and 0.13 across it. The spins point towards the point or away from it, in a radial pattern, one way where k lies roughly along [1 0 0] and the other way where it lies across that. Their component along any one axis makes up at most 75% of their squared length, with each direction of k weighted by its splitting squared. Rashba's pattern makes up 10% of the spins' squared length, with the same weights.", "Spins at the conduction edge: the band's two branches lie within 1 meV of each other. Near Γ they part by 2αk, with a linear coefficient α of 0.07 eV Å roughly along [1 0 0] and next to nothing across it. The spins keep mostly to one axis, along [1 0 1]. Their component along it makes up 100% of their squared length, with each direction of k weighted by its splitting squared. Rashba's pattern makes up 36% of the spins' squared length, with the same weights.", "The remaining notes are on the crystal's structure and ground state.", "The crystal's relaxation moved far from the starting structure.", "The crystal's strongest bonds, judged by their lengths, formed layers before its relaxation, and now form a three-dimensional network."]}, "run_times": {"this_property": ["r²SCAN single point, 2 runs (14 atoms): 10 s (40 k-points) and 25 s (168 k-points) on 4 vCPUs (AMD EPYC).", "r²SCAN single point with band energies (14 atoms, 40 k-points, bands at 100 k-points): 14 s on 16 vCPUs (AMD EPYC).", "r²SCAN single point with band energies (14 atoms, 40 k-points, bands at 5 k-points): 19 s on 4 vCPUs (AMD EPYC).", "r²SCAN+SOC single point with band energies (14 atoms, 40 k-points, with a search for the band edges over many further k-points): 51 s on 16 vCPUs (AMD EPYC).", "Together these used 21 vCPU-minutes."]}}